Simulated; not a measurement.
{"formula": "KCaAl2F9", "space_group": "C222_1", "property": "effective masses", "method": {"name": "r²SCAN without spin–orbit coupling or phonons, as the bare bands' conductivity masses, averaged over each edge's carriers at 300 K", "program": "The DFT code and BoltzTraP2 26.3.1", "known_error": "We have no test on bands as narrow as its holes', whose masses depend strongly on the functional, and whose real carriers often hop as small polarons, while in our tests the electrons' masses of 12 semiconductors were 8% off HSE06's."}, "notes": ["A carrier's mass is the harmonic mean over directions.", "The distance to the next band is the least at one k-point, among the states within 0.1 eV of the edge.", "A density-of-states mass gives the effective density of states at 300 K, and can lie under the conductivity mass where a band isn't parabolic.", "Values are capped at 50 mₑ. A heavier mass is only rough, and the interpolation's noise can make it far too light.", "The remaining notes are on the crystal's structure and ground state.", "The gap of a halide in r²SCAN is typically 25 to 35% too narrow, by our tests."], "structure": {"cell": {"a": 7.14, "b": 12.266, "c": 22.542}, "sites": [["K", "4b", 0, 0.0104, 0.25], ["K", "8c", 0.0179, 0.0242, 0.9166], ["Ca", "4a", 0.5186, 0, 0], ["Ca", "8c", 0.2445, 0.257, 0.6667], ["Al", "8c", -0.0041, 0.4908, 0.33], ["Al", "8c", 0.2277, 0.2486, 0.4967], ["Al", "8c", 0.2429, 0.2399, 0.3365], ["F", "4b", 0, 0.5189, 0.25], ["F", "8c", 0.0064, 0.4606, 0.0934], ["F", "8c", 0.0228, 0.2704, 0.0117], ["F", "8c", 0.0366, 0.1655, 0.3546], ["F", "8c", 0.0547, 0.1793, 0.8223], ["F", "8c", 0.0921, 0.3552, 0.3177], ["F", "8c", 0.0999, 0.3749, 0.848], ["F", "8c", 0.1842, 0.2202, 0.5731], ["F", "8c", 0.2215, 0.1988, 0.2608], ["F", "8c", 0.2224, 0.4489, 0.6646], ["F", "8c", 0.2156, 0.1066, 0.4802], ["F", "8c", 0.2315, 0.4325, 0.1785], ["F", "8c", 0.2348, 0.2232, 0.9164], ["F", "8c", 0.2494, 0.1087, 0.0097]], "relaxed_in": "r²SCAN", "starting_structure": "a measured one from the Crystallography Open Database"}, "values": {"electron_mass_mₑ": 0.57, "electron_density_of_states_mass_mₑ": 0.57, "effective_density_of_conduction_states_at_300_K_per_cm3": 1.1e+19, "conduction_bottom_at": "Γ", "distance_to_the_next_conduction_band_eV": 0.06, "hole_mass_mₑ": "over 50", "hole_masses_by_direction_mₑ": {"along c": "over 50", "along a": "over 50", "along b": "over 50"}, "hole_density_of_states_mass_mₑ": 20, "effective_density_of_valence_states_at_300_K_per_cm3": 2.2e+21, "valence_top_at": "Γ", "distance_to_the_next_valence_band_eV": 0.0}, "ground_state": {"method": "r²SCAN", "program": "dft", "energy_above_hull_meV_per_atom": 0, "magnetic_order": "none"}, "notes_on_the_results": {"notes": ["Holes, whose edge lies at Γ: 170 mₑ along c, 190 along a and 260 along b, with a harmonic mean of 200. Their density-of-states mass, with all bands and valleys, is 19.9 mₑ. At the edge's own wavevector, the next band lies 0.01 eV lower. Among the states within 0.1 eV of the edge, that vertical distance falls to zero."]}, "run_times": {"this_property": ["r²SCAN single point with band energies, 8 runs (78 atoms, 12 k-points): from 83 s (bands at 20 k-points) to 10 min (bands at 160 k-points) on 16 vCPUs, summing to 34 min.", "BoltzTraP2, band interpolation and Boltzmann transport (78 atoms, 33 bands, 249 irreducible k-points): 9 s on 4 vCPUs (AMD EPYC).", "Together these used 9.1 vCPU-hours."]}}